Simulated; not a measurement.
{"subject": "Diffusion of one Ir adatom at an A step (with a square microfacet), with Sn in every second site of its edge, of Ir(111)", "series": ["Ir adatoms at an A step (with a square microfacet) of Ir(111), with a solute in its edge, in which the solute changes"], "substrate": "The cell has Ir₇₈Sn₂ and one adatom, in 10.84 × 11.18 Å at 90°, and is 24.3 Å high. It was cut from the fcc crystal (a = 3.834 Å in r²SCAN+rVV10), with close-packed rows along x, and its lowest 40 atoms are held. The slab is the vicinal (3 2 2) face, whose straight steps have no kinks and lie only four or five rows apart. The added element's arrangement is a chosen model, and wasn't compared with others, such as mixed, clustered or misfitted ones. The clean slab was relaxed in each semilocal method, also from one random shake, which found nothing lower by over 0.02 eV. No other reconstruction was tried, whatever the real face does.", "method": {"r²SCAN+rVV10": "Plane-wave PAW in the DFT code, with a cutoff of 570 eV (the middle of a smooth one), 3 × 3 k-points centred on Γ, Gaussian smearing of 0.15 eV extrapolated to zero, and a dipole correction. Spin is collinear, with a free moment. Each site and saddle is converged to 0.03 eV/Å on DFT's own forces, and each saddle's DFT curvature along its path is negative or nearly zero, unless a doubt says otherwise. Forces had an SCF tolerance of 1e-6 eV an atom, which is looser than the default. Each energy had the default, and the program's search for lower electronic states.", "PBEsol": "Converged in the same way at its own lattice constant (-0.1%), with a cutoff of 420 eV. Its points began at r²SCAN+rVV10's, and it had no search of its own for other sites or paths.", "RPBE": "Converged in the same way at its own lattice constant (+1.4%), with a cutoff of 420 eV. Its points began at r²SCAN+rVV10's, and it had no search of its own for other sites or paths.", "search": "The learned potential PET-MAD-S v1.6.0, corrected to this case's 51 r²SCAN+rVV10 points, proposed the structures. From 22 unlike places it found 10 sites and traced 8 paths between sites, and 6 exchanges with one surface atom, of which DFT followed the lowest if it came within about 0.6 eV of the hops. Every energy here is DFT's, but which sites a saddle joins, and the stability of each point in other directions, rest on that corrected potential.", "left_out": "The energies have no zero-point or thermal part, and no spin–orbit coupling. The cell is neutral, and the surface has no defects but those named."}, "known_errors": ["Against 5 measured barriers along steps, r²SCAN+rVV10's median error is 35% (0.27 eV), and against 10 measured Ehrlich–Schwoebel barriers it is 0.15 eV (120% of their mean size), with 0.68 eV the worst. PBEsol's are 39% and 136%, and RPBE's 30% and 98%. Always guessing the median measured value would err by 18% and 0.05 eV (44%), so both miss our marks. It was noticed afterwards that one measured descent probably counts from a trap at the step's brink. Counted so, r²SCAN+rVV10's median error falls to 0.10 eV (85%), which still misses. Real steps have kinks, at which descent can be easier. On flat faces, mostly of metals, r²SCAN+rVV10's barriers have a median error of 26% against 87 measurements, which misses our mark of 20%.", "Against 26 measured adsorption energies of metal atoms, nearly all on metals, r²SCAN+rVV10's median error is 26% (0.53 eV; always guessing the measured median gives 15%), and it binds too strongly in 21. That misses our mark of 10%.", "A harder search from other starts, begun on another potential, was made for 7 random cases of this sort (1 slower one had not ended, and may do worse). It changed none of 27 barriers by over 0.03 eV, and 1 more had a value in only one of the searches. Rearranged structures are only met by chance, and it met one over 0.1 eV below the usual search's lowest in none of those cases.", "In 4 random cases at steps, one more layer with a finer k-mesh and more vacuum changed barriers by a mean of 0.02 eV (4% of their mean size) and at most 0.05 eV, and adsorption energies by a mean of 0.01 eV (1% or less of their mean size) and at most 0.01 eV. It changed one case's Ehrlich–Schwoebel barriers by more, from +0.09 to -0.06 eV by a hop, and from -0.07 to -0.16 by exchange. Wider terraces weren't tried. "], "meanings": "An adsorption energy is from the clean slab and the free atom, and is negative where the atom binds. The terrace's hop runs along the step, between the first and second rows behind the edge's own. A barrier for descending counts from the lowest site at the brink, or from the terrace's if the brink has none. An Ehrlich–Schwoebel barrier is the descent's saddle less that of the terrace's hop. In an exchange the adatom takes the place of an atom of the edge, and pushes it out to the step's foot. Exchange on the terrace and along the foot isn't covered, though on some (100) faces it is the terrace's easier move.", "doubts": ["Some of these results are doubtful; see the notes after them."], "energies_eV": {"barrier for hopping on the terrace": {"r²SCAN+rVV10": 0.323, "PBEsol": 0.384, "RPBE": 0.359}, "barrier for hopping along the step's foot": {"r²SCAN+rVV10": 1.195, "PBEsol": 1.212, "RPBE": 1.091}, "barrier for descending by a hop": {"r²SCAN+rVV10": 1.02, "PBEsol": 1.034, "RPBE": 0.867}, "Ehrlich–Schwoebel barrier, by a hop": {"r²SCAN+rVV10": 0.626, "PBEsol": 0.607, "RPBE": 0.443}, "barrier for descending by exchange": {"r²SCAN+rVV10": 0.074, "PBEsol": 0.076, "RPBE": 0.076}, "Ehrlich–Schwoebel barrier, by exchange": {"r²SCAN+rVV10": -0.321, "PBEsol": -0.351, "RPBE": -0.349}, "energy at the step's foot, from the terrace": {"r²SCAN+rVV10": -1.495, "PBEsol": -1.528, "RPBE": -1.221}, "adsorption energy at the step's foot": {"r²SCAN+rVV10": -6.803, "PBEsol": -7.526, "RPBE": -5.855}, "adsorption energy in the rearranged structure": {"r²SCAN+rVV10": -8.023}}, "agreement_between_methods": ["The barrier for hopping along the step's foot spans 0.121 eV among these 3 methods, or 10% of their mean size.", "The adsorption energy at the step's foot spans 1.671 eV among these 3 methods, or 25% of their mean size.", "Of descent by a hop and descent by exchange, descent by exchange is lower in r²SCAN+rVV10, PBEsol and RPBE.", "They agree on the sign of each energy that more than one of them gives."], "rates_per_second": {"about": "At 25, 100, 250 and 400 °C, for crossing one copy of that saddle from the site that its barrier counts from, by transition-state theory with no tunnelling or recrossing. Every method takes r²SCAN+rVV10's prefactors, which treat the adatom alone, on a held slab, as a quantum harmonic oscillator. The prefactors haven't been checked against measurements, and an error of 0.1 eV in a barrier changes a rate 49-fold at 25 °C and 5.6-fold at 400 °C.", "hopping on the terrace": {"prefactor": "2.3e12, 2.3e12, 2.3e12, 2.3e12 (from vibrations of 2.6, 2.7 and 5.0 THz at the site, and 3.1 and 4.9 THz across the saddle)", "r²SCAN+rVV10": "8.0e6, 1.0e8, 1.8e9, 8.7e9", "PBEsol": "7.4e5, 1.5e7, 4.6e8, 3.1e9", "RPBE": "2.0e6, 3.3e7, 8.0e8, 4.7e9", "fastest_over_slowest": "11, 6.7, 3.9, 2.9"}, "hopping along the step's foot": {"prefactor": "4.1e12, 4.1e12, 4.1e12, 4.1e12 (from vibrations of 3.2, 3.4 and 4.7 THz at the site, and 2.7 and 4.7 THz across the saddle)", "r²SCAN+rVV10": "2.6e-8, 3.0e-4, 1.2e1, 4.6e3", "PBEsol": "1.3e-8, 1.7e-4, 8.6e0, 3.4e3", "RPBE": "1.5e-6, 7.5e-3, 1.3e2, 2.8e4", "fastest_over_slowest": "1.1e2, 43, 15, 8.1"}, "descending by a hop": {"prefactor": "3.1e12, 3.1e12, 3.1e12, 3.1e12 (from vibrations of 2.7, 4.2 and 4.4 THz at the site, and 3.2 and 5.1 THz across the saddle)", "r²SCAN+rVV10": "1.8e-5, 5.1e-2, 4.6e2, 7.1e4", "PBEsol": "1.0e-5, 3.3e-2, 3.3e2, 5.5e4", "RPBE": "6.8e-3, 6.0e0, 1.4e4, 9.9e5", "fastest_over_slowest": "6.7e2, 1.8e2, 41, 18"}, "descending by exchange": {"prefactor": "2.3e12, 2.3e12, 2.3e12, 2.3e12 (assumed to be that for hopping on the terrace, so these rates may be tenfold off or more)", "note": "The barrier is under 3 kT from 25 °C in r²SCAN+rVV10, PBEsol and RPBE. The motion is then no longer by separate hops, and the rate is only a scale.", "r²SCAN+rVV10": "1.3e11, 2.3e11, 4.4e11, 6.4e11", "PBEsol": "1.2e11, 2.2e11, 4.2e11, 6.2e11", "RPBE": "1.2e11, 2.2e11, 4.2e11, 6.2e11", "fastest_over_slowest": "1.1, 1.1, 1, 1"}}, "sites_and_saddles_in_r²SCAN+rVV10": {"terrace site": {"nearest_neighbours_A": "1 Ir at 2.44, 2 Ir at 2.45", "distance_beyond_the_edge's_row_A": -3.07, "height_over_the_edge's_row_A": 1.89, "most_displaced_atom_of_the_slab": "Sn, by 0.16 Å", "adatom's_Bader_charge_e": -0.08, "adatom's_Hirshfeld_moment_muB": 1.02, "cell's_moment_muB": 2.05, "change_in_the_work_function_eV": -0.37, "atoms_around_the_adatom_A": "Ir 0.00 0.00 0.00; Ir 0.00 1.24 -2.10; Ir -1.43 -1.19 -1.60; Ir 1.43 -1.19 -1.60; Ir 2.73 1.10 -2.13; Ir -2.74 1.10 -2.13; Sn 0.00 -3.75 -0.93; Ir 0.00 -0.88 -3.95"}, "saddle on the terrace": {"energy_over_the_terrace_site_eV": 0.323, "nearest_neighbours_A": "2 Ir at 2.41", "distance_beyond_the_edge's_row_A": -3.36, "height_over_the_edge's_row_A": 1.9, "most_displaced_atom_of_the_slab": "Ir, by 0.26 Å", "adatom's_Bader_charge_e": -0.06, "adatom's_Hirshfeld_moment_muB": 1.28, "cell's_moment_muB": 1.95, "change_in_the_work_function_eV": -0.35, "adatom's_rough_share_of_the_motion_along_the_path": 0.93, "atoms_around_the_adatom_A": "Ir 0.00 0.00 0.00; Ir 0.78 -1.61 -1.61; Ir -0.78 0.94 -2.08; Ir 1.96 0.81 -2.02; Ir -2.04 -1.41 -1.60; Ir -0.75 -3.72 -1.19; Ir 3.40 -1.42 -1.65; Ir 0.62 3.13 -2.57; Ir -3.46 0.82 -2.09; Ir -0.73 -1.17 -3.92"}, "site at the brink": {"energy_over_the_terrace_site_eV": -0.072, "nearest_neighbours_A": "1 Ir at 2.36, 1 Ir at 2.40, 1 Sn at 2.61", "distance_beyond_the_edge's_row_A": -0.55, "height_over_the_edge's_row_A": 1.43, "most_displaced_atom_of_the_slab": "Ir, by 1.00 Å, with its neighbours 1 Ir at 2.36, 1 Ir at 2.51, 1 Sn at 2.53, 1 Ir at 2.54, 1 Ir at 2.81 Å", "adatom's_Bader_charge_e": -0.3, "adatom's_Hirshfeld_moment_muB": 0.15, "cell's_moment_muB": 0.22, "change_in_the_work_function_eV": -0.21, "atoms_around_the_adatom_A": "Ir 0.00 0.00 0.00; Ir 1.46 -1.37 -1.25; Ir -0.75 1.47 -1.73; Sn -2.10 -1.24 -0.93; Ir 1.99 1.34 -1.73; Ir -0.73 -0.62 -3.52; Ir 1.98 -0.62 -3.59; Ir -3.47 1.46 -1.76"}, "saddle of the descent by a hop": {"energy_over_the_terrace_site_eV": 0.949, "nearest_neighbours_A": "1 Ir at 2.30, 1 Sn at 2.53", "distance_beyond_the_edge's_row_A": 0.85, "height_over_the_edge's_row_A": 1.91, "most_displaced_atom_of_the_slab": "Sn, by 0.26 Å", "adatom's_Bader_charge_e": -0.31, "adatom's_Hirshfeld_moment_muB": 0.91, "cell's_moment_muB": 1.48, "change_in_the_work_function_eV": -0.25, "adatom's_rough_share_of_the_motion_along_the_path": 0.96, "atoms_around_the_adatom_A": "Ir 0.00 0.00 0.00; Ir -1.06 0.43 -1.99; Sn 1.90 0.11 -1.67; Ir 0.33 2.69 -2.50; Sn -3.73 0.21 -1.71; Ir -1.03 -1.66 -3.75"}, "saddle of the descent by exchange": {"energy_over_the_terrace_site_eV": 0.002, "nearest_neighbours_A": "1 Ir at 2.36, 1 Ir at 2.40, 1 Sn at 2.57", "distance_beyond_the_edge's_row_A": -0.49, "height_over_the_edge's_row_A": 1.52, "most_displaced_atom_of_the_slab": "Sn, by 0.76 Å", "adatom's_Bader_charge_e": -0.3, "adatom's_Hirshfeld_moment_muB": 0.51, "cell's_moment_muB": 1.09, "change_in_the_work_function_eV": -0.23, "adatom's_rough_share_of_the_motion_along_the_path": 0.34, "atoms_around_the_adatom_A": "Ir 0.00 0.00 0.00; Ir 1.58 -1.08 -1.38; Ir -0.12 1.56 -1.83; Sn -1.79 -1.63 -0.88; Ir 2.61 1.43 -1.84; Ir -0.07 -0.59 -3.59; Ir -2.84 1.47 -1.85"}, "site at the step's foot": {"energy_over_the_terrace_site_eV": -1.495, "nearest_neighbours_A": "1 Ir at 2.52, 1 Ir at 2.55, 1 Ir at 2.57, 1 Sn at 2.65, 1 Ir at 2.69", "distance_beyond_the_edge's_row_A": 2.29, "height_over_the_edge's_row_A": -0.08, "most_displaced_atom_of_the_slab": "Sn, by 0.29 Å", "adatom's_Bader_charge_e": -0.2, "adatom's_Hirshfeld_moment_muB": 0.0, "change_in_the_work_function_eV": -0.11, "atoms_around_the_adatom_A": "Ir 0.00 0.00 0.00; Ir 1.33 0.12 -2.14; Ir -1.44 0.14 -2.10; Ir -1.35 2.16 -0.37; Sn 1.43 2.23 0.16; Ir -0.06 -2.13 -1.64; Ir -0.03 2.45 -2.63; Ir 2.69 -2.16 -1.72; Ir -2.76 -2.16 -1.73"}, "saddle along the step's foot": {"energy_over_the_terrace_site_eV": -0.301, "nearest_neighbours_A": "1 Ir at 2.41, 1 Ir at 2.55, 1 Sn at 2.73, 1 Ir at 2.83", "distance_beyond_the_edge's_row_A": 2.85, "height_over_the_edge's_row_A": -0.18, "most_displaced_atom_of_the_slab": "Sn, by 0.14 Å", "adatom's_Bader_charge_e": -0.17, "adatom's_Hirshfeld_moment_muB": 0.61, "cell's_moment_muB": 1.04, "change_in_the_work_function_eV": -0.14, "adatom's_rough_share_of_the_motion_along_the_path": 0.89, "atoms_around_the_adatom_A": "Ir 0.00 0.00 0.00; Ir 0.39 0.74 -2.26; Ir -1.04 -1.60 -1.69; Sn 0.38 2.70 0.06; Ir 1.70 -1.54 -1.65; Ir -2.34 0.71 -2.05; Ir -2.34 2.80 -0.37; Ir 3.10 0.72 -2.11; Ir 0.37 -3.88 -1.26; Ir -0.98 3.01 -2.62; Ir 3.08 2.81 -0.38"}, "rearranged structure": {"energy_over_the_terrace_site_eV": -2.715, "nearest_neighbours_A": "1 Ir at 2.61, 4 Ir at 2.64, 1 Ir at 2.70, 1 Ir at 2.71, 1 Sn at 2.79", "distance_beyond_the_edge's_row_A": 0.01, "height_over_the_edge's_row_A": -0.03, "most_displaced_atom_of_the_slab": "Sn, by 2.56 Å, with its neighbours 1 Ir at 2.76, 2 Ir at 2.77, 1 Ir at 2.79, 1 Ir at 2.81 Å", "adatom's_Bader_charge_e": -0.2, "adatom's_Hirshfeld_moment_muB": 0.0, "change_in_the_work_function_eV": -0.01, "atoms_around_the_adatom_A": "Ir 0.00 0.00 0.00; Ir 1.35 0.18 -2.23; Ir -1.40 0.19 -2.23; Ir 2.64 -0.01 0.01; Ir -1.39 2.21 -0.41; Ir 1.35 2.23 -0.42; Ir -2.70 -0.02 0.03; Ir 0.01 -2.09 -1.72; Sn -1.35 -2.35 0.67; Ir -0.02 2.53 -2.71; Ir 2.70 -2.12 -1.68; Ir -2.77 -2.10 -1.70"}}, "clean_surface": {"work_function_eV": {"r²SCAN+rVV10": 5.21, "PBEsol": 5.16, "RPBE": 4.91}}, "free_atom": {"moment_muB": {"r²SCAN+rVV10": 3.0, "PBEsol": 3.0, "RPBE": 3.0}}, "notes_on_the_results": {"doubts": ["The search met a structure in which the atom has gone beneath the surface, or displaced or reacted with its atoms, and which is 1.22 eV lower in r²SCAN+rVV10. So any barriers are those of a metastable adatom. In r²SCAN+rVV10 that structure is the exchange's end."]}, "run_times": ["r²SCAN+rVV10 relaxation of a bulk metal in the DFT code (1 atoms): 12 s on 8 vCPUs (AMD EPYC).", "r²SCAN+rVV10 relaxation of a clean slab (80 atoms): 1,647 s on 16 vCPUs (AMD EPYC).", "search for sites and paths on the learned potential PET-MAD-S v1.6.0 (81 atoms): 937 s on 8 vCPUs (AMD EPYC).", "r²SCAN+rVV10 single points that steer the search in the DFT code, 11 runs (81 atoms): 428 to 818 s each on 16 vCPUs (AMD EPYC, Intel Xeon).", "search for sites and paths on the learned potential PET-MAD-S v1.6.0, corrected to the DFT points so far, 5 runs (81 atoms): 541 to 1,160 s each on 8 vCPUs (AMD EPYC, Intel Xeon).", "r²SCAN+rVV10 points that settle a minimum, and its search for lower states, in the DFT code, 6 runs (81 atoms): 853 to 2,365 s each on 16 vCPUs (AMD EPYC, Intel Xeon).", "r²SCAN+rVV10 points that settle a saddle, and its search for lower states, in the DFT code, 5 runs (81 atoms): 1,067 to 2,569 s each on 16 vCPUs (AMD EPYC, Intel Xeon).", "r²SCAN+rVV10 single point of a clean slab, with the search for lower states, in the DFT code (80 atoms): 1,409 s on 16 vCPUs (AMD EPYC).", "r²SCAN+rVV10 states of a free atom in the DFT code (1 atoms): 242 s on 8 vCPUs (AMD EPYC).", "r²SCAN+rVV10 single points for the adatom's vibrations in the DFT code, 6 runs (81 atoms): 805 to 4,190 s each on 16 vCPUs (AMD EPYC, Intel Xeon).", "PBEsol relaxation of a bulk metal in the DFT code (1 atoms): 8 s on 8 vCPUs (AMD EPYC).", "PBEsol relaxation of a clean slab, 2 runs (80 atoms): 83 to 445 s each on 16 vCPUs (Intel Xeon).", "PBEsol single point of a clean slab, with the search for lower states, in the DFT code (80 atoms): 438 s on 16 vCPUs (AMD EPYC).", "PBEsol states of a free atom in the DFT code (1 atoms): 30 s on 8 vCPUs (AMD EPYC).", "PBEsol points that settle a minimum, and its search for lower states, in the DFT code, 3 runs (81 atoms): 403 to 587 s each on 16 vCPUs (AMD EPYC).", "PBEsol points that settle a saddle, and its search for lower states, in the DFT code, 5 runs (81 atoms): 497 to 848 s each on 16 vCPUs (AMD EPYC, Intel Xeon).", "RPBE relaxation of a bulk metal in the DFT code (1 atoms): 9 s on 8 vCPUs (AMD EPYC).", "RPBE relaxation of a clean slab, 2 runs (80 atoms): 69 to 330 s each on 16 vCPUs (AMD EPYC, Intel Xeon).", "RPBE single point of a clean slab, with the search for lower states, in the DFT code (80 atoms): 453 s on 16 vCPUs (AMD EPYC).", "RPBE states of a free atom in the DFT code (1 atoms): 49 s on 8 vCPUs (AMD EPYC).", "RPBE points that settle a minimum, and its search for lower states, in the DFT code, 3 runs (81 atoms): 562 to 1,001 s each on 16 vCPUs (AMD EPYC, Intel Xeon).", "RPBE points that settle a saddle, and its search for lower states, in the DFT code, 5 runs (81 atoms): 463 to 1,284 s each on 16 vCPUs (AMD EPYC, Intel Xeon)."]}